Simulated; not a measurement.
{"formula": "Bi4MgTe7", "space_group": "P-3m1", "property": "relaxed structure and formation energy", "method": {"name": "r²SCAN+rVV10", "program": "dft", "known_error": "On layered crystals in our tests, it missed measured formation enthalpies by 0.08 eV per atom and volumes by 1.9% on average. Its competing phases and elements may have used any of our builds. Put on one zero, their energies agreed within 0.13 meV per atom in nine of ten, but about one magnetic run in fifty ended in another state."}, "notes": ["A learned potential took the relaxation's first steps, and DFT finished it. No distortion of lower symmetry was looked for, except any that an order of spins or orbitals brings, so the crystal may be unstable against one.", "The values with spin–orbit coupling rest on a further run, with no atom moved. All the others leave it out. In our tests on four compounds of Pb, formation energies lay 0.12 eV per atom below measured enthalpies on average without the coupling, and 0.03 below with it.", "The hull is built from a list of measured and predicted phases of these elements, in the same method. Most of those were relaxed by a learned potential and then loosely by DFT, which in a few left the potential's cell as it was.", "Without spin–orbit coupling, which lowers free atoms of Tl, Pb, Bi and Po, the cohesive energy is too high.", "A label such as Bi1 counts that element's sites, in the structure's order.", "Our list of phases has no other structure of this formula, so none was compared.", "Its two gaps alone don't show whether spin–orbit coupling has inverted the bands.", "Without spin–orbit coupling, the gap in r²SCAN+rVV10 of a compound of Pb, Bi or Po can be far wider than the real one, as it is in PbTe and Bi₂Te₃.", "With spin–orbit coupling a gap in r²SCAN+rVV10 is usually too narrow, unless the bands are inverted, so it needn't be nearer the real one than the gap without."], "values": {"formation_energy_eV_per_atom": -0.391, "energy_above_hull_meV_per_atom": 4, "cohesive_energy_eV_per_atom": 2.85, "band_gap_eV": 0.82, "gap_is_direct": true, "least_direct_gap_eV": 0.82, "density_g_per_cm3": 7.22, "volume_Å3_per_atom": 33.58, "magnetic_order": "none", "formation_energy_with_spin_orbit_eV_per_atom": -0.323, "band_gap_with_spin_orbit_eV": 0.06, "least_direct_gap_with_spin_orbit_eV": 0.06, "dimensions_of_bonding": 2, "is_polar": false, "nearest_neighbours_Å": {"Mg–Te": 2.99, "Bi–Te": 3.04}, "neighbours": {"Bi1 and Bi2": "6 Te at 3.04 to 3.28 Å [BiTe₆ octahedron, angles 83 to 92°]", "Mg": "6 Te at 2.99 Å [MgTe₆ octahedron, angles 86 to 94°]", "Te1": "6 Bi at 3.25 Å", "Te2 and Te3": "3 Bi at 3.04 to 3.05 Å", "Te4": "3 Mg at 2.99 Å and 3 Bi at 3.28 Å"}, "lowest_mixture_of_other_formulas": [{"formula": "Bi2Te3", "space_group": "R-3m", "share_of_atoms": 0.833, "formation_energy_eV_per_atom": -0.268, "structure_is_from": "the Materials Project"}, {"formula": "MgTe", "space_group": "P6_3mc", "share_of_atoms": 0.167, "formation_energy_eV_per_atom": -1.029, "structure_is_from": "the Materials Project"}], "energy_above_that_mixture_meV_per_atom": 4}, "structure": {"cell": {"a": 4.366, "c": 24.413}, "sites": [["Bi", "2d", "1/3", "2/3", 0.152], ["Bi", "2d", "1/3", "2/3", 0.416], ["Mg", "1a", 0, 0, 0], ["Te", "1b", 0, 0, 0.5], ["Te", "2c", 0, 0, 0.2219], ["Te", "2d", "1/3", "2/3", 0.6547], ["Te", "2d", "1/3", "2/3", 0.9342]], "relaxed_in": "r²SCAN+rVV10", "before_relaxation": {"source": "a calculated one, made by putting other elements into a structure from the Materials Project or the Crystallography Open Database and relaxing it with the learned potential PET-OMat", "space_group": "P-3m1", "cell": {"a": 4.429, "c": 24.771}, "sites": [["Bi", "2d", "1/3", "2/3", 0.1492], ["Bi", "2d", "1/3", "2/3", 0.4173], ["Mg", "1a", 0, 0, 0], ["Te", "1b", 0, 0, 0.5], ["Te", "2c", 0, 0, 0.2172], ["Te", "2d", "1/3", "2/3", 0.652], ["Te", "2d", "1/3", "2/3", 0.9353]]}}, "notes_on_the_results": {"notes": ["Through its 6 Te, Bi1 shares edges with 6 Bi and 3 Mg, and corners with 3 Mg. Through its 6 Te, Bi2 shares edges with 9 Bi, and corners with 3 Bi (Bi–Te–Bi 180°). Through its 6 Te, Mg shares edges with 6 Bi and 6 Mg, and corners with 6 Bi.", "The strongest bonds, judged by their lengths, form layers, and the shortest contact between those is Te–Te at 3.93 Å.", "The formation energy is relative to rhombohedral Bi, hcp Mg and trigonal Te.", "The relaxed crystal is itself among the listed phases, one from Alexandria.", "No moments survive from a start with parallel spins.", "The band gap is direct, at Γ."]}, "run_times": {"relaxation_and_ground_state": ["r²SCAN+rVV10 single point, 2 runs (12 atoms): 9 s (36 k-points) and 16 s (27 k-points, spin-polarised) on 4 vCPUs (AMD EPYC).", "r²SCAN+rVV10 relaxation, 2 runs (12 atoms): 12 s (144 k-points, 4 steps) and 13 s (98 k-points, 7 steps) on 16 vCPUs (AMD EPYC).", "r²SCAN+rVV10 single point with band energies (12 atoms, 98 k-points, bands at 38 k-points): 11 s on 16 vCPUs (AMD EPYC).", "r²SCAN+rVV10 single point with band energies (12 atoms, 98 k-points, bands at 3 k-points): 16 s on 4 vCPUs (AMD EPYC).", "r²SCAN+rVV10+SOC single point with band energies, 2 runs (12 atoms, 36 k-points): 16 s (bands at 8 k-points) and 16 s (with a search for the band edges over many further k-points) on 16 vCPUs (AMD EPYC).", "Together these used 21 vCPU-minutes."]}}